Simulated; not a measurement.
{"formula": "NiRh3In4", "space_group": "I4/mmm", "property": "electric field gradients and quadrupole couplings", "method": {"name": "r²SCAN", "program": "our DFT code", "known_error": "In our tests on 74 crystals, 83 quadrupole couplings of various elements lay typically 10% from the measured ones, and within 25% four times in five, though small ones can be far off."}, "notes": ["The gradients are for atoms at rest. Vzz is the tensor's principal value of largest size. A coupling is the size of eQVzz/h, for the isotope's tabulated quadrupole moment Q (Stone, IAEA, INDC(NDS)-0833, 2021). A site's number counts its element's sites in the structure's order.", "Spin–orbit coupling is left out, which can move the gradients at and beside In. In our tests it moved some heavy elements' by next to nothing, and Bi's in Bi₂Se₃ by over half.", "The gradient at Ni is less sure than the known error says. In our repeats of gradients over 0.3 × 10²¹ V/m² that passed our other checks, our DFT code's and VASP's sizes differed by over a quarter at 17 of 48 sites of Ni and 12 of 44 of Ir, against 4% of all others."], "caution": "Some of these results are doubtful; see the notes after them.", "values": {"sites": {"Ni": {"Vzz_1e21_V_per_m2": 0.32, "asymmetry": 0.0, "isotope": "61Ni", "quadrupole_coupling_size_MHz": 1.27, "highest_NQR_line_MHz": 0.634}, "Rh1": {"Vzz_1e21_V_per_m2": null}, "Rh2": {"Vzz_1e21_V_per_m2": null}, "In": {"Vzz_1e21_V_per_m2": -2.26, "asymmetry": 0.11, "Vzz_axis": "at right angles to c", "isotope": "115In", "quadrupole_coupling_size_MHz": 42.2, "highest_NQR_line_MHz": 7.03}}}, "structure": {"cell": {"a": 4.574, "c": 12.386}, "sites": [["Ni", "2a", 0, 0, 0], ["Rh", "2b", 0, 0, 0.5], ["Rh", "4e", 0, 0, 0.2488], ["In", "8g", 0, 0.5, 0.1232]], "relaxed_in": "r²SCAN", "starting_structure": "a calculated one from the Alexandria database"}, "ground_state": {"method": "r²SCAN", "program": "our DFT code", "energy_above_hull_meV_per_atom": 50, "magnetic_order": "none"}, "notes_on_the_results": {"notes": ["In 10²¹ V/m², Vzz comes out as −0.11 (asymmetry 0.00) at Rh1 and +0.35 (asymmetry 0.00) at Rh2. That isn't given as a value, since it changes much with the k-points.", "Among the atoms of In, Vzz lies along 2 different directions.", "By Löwdin's projections, In's p orbital along the axis of Vzz holds 0.72 electrons, and the two across it 0.72 each on average. These counts move charge from anions to cations, so they compare only between sites with like neighbours, and to about 0.03 electron. In our tests an imbalance of under 0.2 electron followed the gradient poorly.", "At Ni, a coarser mesh of k-points may change the gradient by up to a quarter, or by 0.04 × 10²¹ V/m² where it is small."]}, "run_times": {"this_property": ["Our DFT code, r²SCAN single point with electric field gradients (8 atoms, 3,087 k-points): 12 s on 16 vCPUs (AMD EPYC).", "Our DFT code, r²SCAN single point with electric field gradients (8 atoms, 1,600 k-points): 24 s on 4 vCPUs (AMD EPYC).", "Our DFT code, r²SCAN single point (8 atoms, 800 k-points): 19 s on 4 vCPUs (AMD EPYC).", "Together these used 6.1 vCPU-minutes."]}}